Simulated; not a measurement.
{"formula": "Ag2Ga2Te3S", "space_group": "C2", "property": "infrared spectrum", "method": {"name": "r²SCAN+rVV10, from the harmonic vibrations at Γ and the Born charges, with the response to a field in r²SCAN", "program": "dft", "known_error": "In our tests of r²SCAN on 200 measured infrared and Raman lines of 41 crystals, half of the frequencies were within 1.6% and nine in ten within 7%, soft ones worst, but no intensity was compared with a measurement."}, "notes": ["By symmetry, the optical modes are 10A + 11B, seen in both Raman and infrared spectra.", "Only a few kinds of bond are examined in naming a mode's motion, so it may also stretch others.", "The lines are at their harmonic, transverse frequencies. Stability away from Γ wasn't calculated. Intensities are areas, averaged over directions and for a mole of the formula as it's written. A relative one has the largest as 100. Brackets give the direction of the field that is absorbed. Only the main shares of the kinetic energy are given.", "The values leave out spin–orbit coupling.", "The remaining notes are on the crystal's structure and ground state.", "r²SCAN+rVV10 puts Cu's and Ag's filled d levels too high, so such a compound's gap is typically 0.6 to 1.1 eV too narrow, and can close.", "With spin–orbit coupling a gap in r²SCAN+rVV10 is usually too narrow, so it needn't be nearer the real one than the gap without."], "structure": {"cell": {"a": 12.958, "b": 6.262, "c": 6.096, "beta": 116.7}, "sites": [["Ag", "4c", 0.1103, 0, 0.8224], ["Ga", "4c", 0.1204, 0.469, 0.3841], ["Te", "2a", 0, 0.7094, 0], ["Te", "4c", 0.2462, 0.2209, 0.2574], ["S", "2b", 0, 0.276, 0.5]], "relaxed_in": "r²SCAN+rVV10", "starting_structure": "a calculated one, made by putting other elements into a structure from the Materials Project or the Crystallography Open Database and relaxing it with the learned potential PET-OMat"}, "values": {"infrared_active_lines": 21, "strongest_line_cm-1": 321, "its_intensity_km_per_mol": 542, "total_intensity_km_per_mol": 1531, "highest_polar_longitudinal_frequency_cm-1": 343, "lines": [{"frequency_cm-1": 24, "symmetry": "A (∥ b)", "relative_intensity": 0, "raman_active": true, "kinetic_energy": "Ag 63%, Te 29%"}, {"frequency_cm-1": 33, "symmetry": "B (⊥ b)", "relative_intensity": 0, "raman_active": true, "kinetic_energy": "Ag 59%, Te 32%"}, {"frequency_cm-1": 55, "symmetry": "B (⊥ b)", "relative_intensity": 0, "raman_active": true, "kinetic_energy": "Ag 47%, Te 29%, Ga 23%"}, {"frequency_cm-1": 55, "symmetry": "A (∥ b)", "relative_intensity": 0, "raman_active": true, "kinetic_energy": "Ag 72%, Te 19%"}, {"frequency_cm-1": 72, "symmetry": "A (∥ b)", "relative_intensity": 0, "raman_active": true, "kinetic_energy": "Te 46%, Ga 27%, Ag 26%"}, {"frequency_cm-1": 74, "symmetry": "B (⊥ b)", "relative_intensity": 0, "raman_active": true, "kinetic_energy": "Ga 40%, Te 27%, Ag 27%"}, {"frequency_cm-1": 109, "symmetry": "B (⊥ b)", "relative_intensity": 4, "raman_active": true, "kinetic_energy": "Ag 49%, Te 35%, Ga 15%"}, {"frequency_cm-1": 115, "symmetry": "A (∥ b)", "relative_intensity": 2, "raman_active": true, "kinetic_energy": "Te 42%, Ag 42%, Ga 15%"}, {"frequency_cm-1": 125, "symmetry": "B (⊥ b)", "relative_intensity": 8, "raman_active": true, "kinetic_energy": "Te 65%, Ag 30%"}, {"frequency_cm-1": 132, "symmetry": "A (∥ b)", "relative_intensity": 0, "raman_active": true, "kinetic_energy": "Te 72%, Ag 22%"}, {"frequency_cm-1": 136, "symmetry": "B (⊥ b)", "relative_intensity": 3, "raman_active": true, "kinetic_energy": "Te 76%, Ag 22%"}, {"frequency_cm-1": 138, "symmetry": "A (∥ b)", "relative_intensity": 4, "raman_active": true, "kinetic_energy": "Te 61%, Ag 37%"}, {"frequency_cm-1": 165, "symmetry": "B (⊥ b)", "relative_intensity": 4, "raman_active": true, "kinetic_energy": "Te 69%, Ga 25%"}, {"frequency_cm-1": 175, "symmetry": "A (∥ b)", "relative_intensity": 0, "raman_active": true, "kinetic_energy": "Ga 59%, Te 18%, S 15%"}, {"frequency_cm-1": 198, "symmetry": "B (⊥ b)", "relative_intensity": 52, "raman_active": true, "kinetic_energy": "Ga 58%, Te 40%"}, {"frequency_cm-1": 205, "symmetry": "A (∥ b)", "relative_intensity": 0, "raman_active": true, "kinetic_energy": "Ga 72%, Te 28%"}, {"frequency_cm-1": 208, "symmetry": "A (∥ b)", "relative_intensity": 37, "raman_active": true, "kinetic_energy": "Ga 67%, Te 33%"}, {"frequency_cm-1": 214, "symmetry": "B (⊥ b)", "relative_intensity": 17, "raman_active": true, "kinetic_energy": "Ga 76%, Te 24%"}, {"frequency_cm-1": 225, "symmetry": "B (⊥ b)", "relative_intensity": 12, "raman_active": true, "kinetic_energy": "S 87%"}, {"frequency_cm-1": 298, "symmetry": "A (∥ b)", "relative_intensity": 37, "raman_active": true, "kinetic_energy": "S 76%, Ga 22%", "motion": "stretches Ga–S"}, {"frequency_cm-1": 321, "symmetry": "B (⊥ b)", "relative_intensity": 100, "raman_active": true, "kinetic_energy": "S 83%, Ga 17%", "motion": "stretches Ga–S"}]}, "ground_state": {"method": "r²SCAN+rVV10", "program": "dft", "energy_above_hull_meV_per_atom": 20, "magnetic_order": "none"}, "notes_on_the_results": {"notes": ["The Born charges, as means over directions and each element's atoms, are 1.10 for Ag, 2.67 for Ga, −1.67 for Te and −2.55 for S. A line's dipole needn't follow from the mean Born charges, since their principal values run from −2.41 to −1.01 for Te and from −3.62 to −1.80 for S."]}, "run_times": {"this_property": ["r²SCAN+rVV10 finite-difference Γ-point phonons with their ground state (8 atoms, 120 k-points): 89 s on 16 vCPUs (AMD EPYC).", "r²SCAN DFPT permittivity and Born charges with their ground state (8 atoms, 120 k-points, 7×7×7 k-mesh for the density and further k-points of its own for the field's response): 2.2 min on 16 vCPUs (AMD EPYC).", "Together these used 59 vCPU-minutes."]}}